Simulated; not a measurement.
{"material": "amorphous As₃₁Ge₁₆Se₅₃", "nominal_atomic_percent": {"As": 31.0, "Ge": 16.0, "Se": 53.0}, "how_its_cells_were_made": "A learned potential (a NEP) cooled 6 melts of about 100 atoms (starting temperature 1200 K) at 0.7 K/ps, under 0.3 GPa, and another, PET-MAD, annealed them. VASP, in r²SCAN+rVV10 without spin, then relaxed each glass's atoms and volume at 0 K. The melts were cooled under a load, which was chosen to bring six trial glasses near their measured densities. So fast a quench leaves more disorder than a real glass has, and the composition may really crystallise or unmix.", "cell": "Number 2 of 6. One cell's values scatter about the glass's.", "atoms_in_the_cell": {"As": 32, "Ge": 16, "Se": 54}, "structure": {"method": "A learned potential's quench, last relaxed in r²SCAN+rVV10 by our DFT code.", "cubic_cell_side_angstrom": 14.534, "positions_angstrom": {"As": [[9.5, 4.48, 9.3], [14.26, 13.81, 6.54], [0.37, 2.5, 14.11], [8.41, 0.14, 1.39], [11.8, 3.82, 10.02], [0.05, 0.14, 8.9], [9.72, 5.07, 1.71], [4.45, 13.62, 10.68], [1.28, 6.63, 4.67], [10.71, 9.61, 5.54], [6.45, 12.88, 9.43], [10.17, 13.57, 14.49], [1.55, 12.7, 9.23], [6.21, 8.57, 10.19], [3.29, 4.9, 2.77], [3.68, 1.14, 13.69], [4.89, 10.57, 4.47], [6.99, 6.22, 10.66], [7.58, 4.29, 4.2], [10.67, 6.1, 4.57], [10.59, 7.77, 7.34], [10.75, 0.83, 7.37], [8.42, 3.08, 11.08], [12.2, 6.09, 6.54], [2.7, 2.52, 2.12], [2.18, 6.89, 8.92], [4.09, 0.01, 5.71], [6.14, 1.1, 4.71], [1.77, 5.73, 0.92], [11.23, 14.3, 11.25], [8.48, 1.93, 7.46], [10.72, 2.19, 11.51]], "Ge": [[2.43, 0.92, 4.08], [13.51, 9.46, 13.52], [11.75, 2.5, 13.79], [2.06, 11.47, 13.23], [4.29, 3.27, 11.05], [6.39, 9.91, 7.46], [10.49, 10.06, 13.92], [13.77, 7.7, 5.56], [1.28, 4.11, 7.41], [8.15, 7.27, 13.97], [13.18, 10.2, 8.16], [2.15, 7.86, 12.48], [4.07, 13.1, 1.7], [1.73, 1.85, 8.44], [10.0, 2.79, 1.0], [6.12, 7.14, 2.84]], "Se": [[7.58, 1.38, 9.64], [14.06, 11.47, 9.94], [4.95, 11.74, 7.87], [0.52, 4.34, 5.14], [1.7, 12.5, 6.73], [6.25, 6.31, 12.98], [7.92, 8.18, 1.61], [3.98, 3.5, 13.56], [4.07, 11.44, 0.03], [3.37, 5.25, 7.59], [0.36, 6.93, 2.48], [5.88, 11.91, 11.53], [5.4, 0.96, 11.94], [7.03, 6.52, 4.93], [10.68, 13.62, 9.01], [13.26, 0.7, 13.99], [5.18, 0.55, 1.01], [12.3, 2.53, 8.06], [9.35, 11.52, 0.86], [2.02, 2.38, 10.73], [0.11, 5.6, 8.87], [1.97, 13.51, 2.69], [3.13, 7.54, 0.07], [13.31, 4.26, 13.55], [5.86, 12.33, 3.11], [5.89, 3.28, 5.62], [12.03, 11.02, 12.41], [14.32, 7.64, 12.21], [5.3, 7.89, 8.04], [9.16, 13.6, 12.28], [1.34, 13.39, 12.23], [0.41, 9.19, 6.97], [9.37, 6.48, 10.66], [11.91, 8.52, 0.47], [10.1, 1.24, 2.78], [5.42, 5.19, 1.66], [12.42, 8.91, 4.01], [7.63, 14.53, 6.37], [7.96, 2.07, 0.02], [11.75, 8.65, 9.23], [3.2, 6.26, 11.05], [11.9, 5.16, 2.7], [0.6, 10.49, 0.31], [0.3, 1.19, 5.13], [3.96, 1.38, 7.69], [7.11, 9.99, 5.2], [9.59, 4.17, 5.59], [11.7, 11.41, 6.71], [0.35, 2.95, 1.96], [4.32, 8.68, 3.05], [8.09, 9.71, 9.08], [9.94, 5.66, 13.92], [8.74, 9.11, 12.6], [2.92, 9.91, 11.63]]}}, "density": {"method": "The volume that VASP's r²SCAN+rVV10 gave after the learned potential's quench.", "known_error": "It was about 4% under the measured density in 32 chalcogenide glasses and films.", "g_per_cm3": 4.23}, "thermal_conductivity": {"method": "Calculated by the harmonic theory of Allen and Feldman, in r²SCAN+rVV10 without spin, by our plane-wave PAW DFT code. That relaxed the cell's atoms again at its volume, to 0.003 eV/Å, and found its force constants by perturbation theory, at 300 eV and Γ. They were interpolated to 4×4×4 wavevectors, with the long-ranged forces of the Born charges. A mode's diffusivity sums its couplings to the others by the heat flux, and we gave that sum's delta function a Gaussian's standard deviation of 0.39 meV, which is four spacings of the lower half of the modes. The modes have Bose–Einstein statistics, and the structure is frozen at every temperature. Anharmonicity, the long free paths of sound waves, any electrons' heat and a film's interfaces are left out.", "known_error": "It usually reads low, and it failed its check on changes. For about 35 chalcogenide glasses and films at room temperature, it gave a median of about 0.75 of the measured value, and 0.6 to 1.15 for eight in ten. Most bulk selenides read about 0.7, as did Ge₂Sb₂Te₅, the best-measured film, while one laboratory's films and two Te-rich glasses mostly read high. It followed the changes among bulk Ge–Ga–Se glasses, but among like tellurides it did worse than assuming none. Other temperatures are unchecked, and many such glasses soften or crystallise below 600 K.", "at_300_k_w_per_m_k": 0.157, "along_x_y_and_z_at_300_k_w_per_m_k": [0.132, 0.177, 0.162], "by_temperature_w_per_m_k": {"100 K": 0.14, "150 K": 0.149, "200 K": 0.154, "250 K": 0.156, "300 K": 0.157, "400 K": 0.158, "500 K": 0.159, "600 K": 0.159}}, "dielectric_response": {"method": "Perturbation theory in r²SCAN+rVV10 by our DFT code, on one shifted k-point, with the ions' part from the harmonic modes at Γ. One soft mode can dominate that part in a cell.", "known_error": "These weren't checked against measurements, and defect levels in a quenched cell's gap can inflate them. In 99 chalcogenide cells the electronic constant was a median 6% above that of a method in VASP, and the static one 9%.", "electronic_dielectric_constant": 7.43, "static_dielectric_constant": 10.3, "mean_born_charges_e": {"As": 1.01, "Ge": 2.34, "Se": -1.29}}, "run_times": ["r²SCAN+rVV10 relaxation, perturbation theory with a field and Allen–Feldman sums in our DFT code (102 atoms): 1,248 s on 16 vCPUs (AMD EPYC)."]}